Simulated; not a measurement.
{"formula": "Cs4NaHf3H2F19", "space_group": "P2_1/m", "property": "orbital make-up of the electronic states", "method": {"name": "r²SCAN, with Löwdin's projections of the states", "program": "our DFT code", "known_error": "In our tests on 61 crystals, our DFT code and VASP agreed within 0.05 eV on a centre and 1 point on a share nine times in ten, but another choice of orbitals often changes a share by 10 to 60% of itself, and typically moves a centre by 0.1 eV, or by 0.3 for an early metal's d and 0.7 for a metal's p."}, "notes": ["Our DFT code projects the states on free atoms' orbitals, made orthogonal by Löwdin's method, and our own script averages over energy, so counts and shares are approximate.", "A shell's centre is the mean energy of the middle 80% of its filled states, over all its element's atoms, and its marks are the means around their 10% and 90% points. Its count includes its share of the bonds, so a formally empty shell has one too.", "What a shell has below the lowest energy that is counted, as in the 2s bands of N, O and F, is left out, so its count can be short.", "Energies are from the valence-band top, and states are counted down to −12 eV, or −17 for Cs 5p. A shell may have gaps between its marks, so its centre is a mean and needn't be a level. Weight in a distant band can pull a mark far out, and the centre too.", "The shares of the highest filled and the lowest empty state are means over any states that are degenerate with them. Those within 0.3 eV can differ, since a flatter band nearby can outweigh that state.", "The rest of the states lies in shells that aren't named, such as most elements' outer s, or in no orbital, as between the atoms. At the lowest empty state it is so large that the named shells are a poor description. Most metals' empty p shells aren't projected on, so their neighbours' counts and shares take in part of that weight.", "The empty d shell of Cs isn't projected on, so the other atoms' shares take in part of that weight.", "These states are calculated without spin–orbit coupling, which would split Cs 5p and Hf 5d.", "The remaining notes are on the crystal's structure and ground state.", "The gap of a halide in r²SCAN is typically 25 to 35% too narrow, by our tests."], "values": {"filled_shells": {"Cs 5p": {"electrons_per_atom": 6.0, "centre_eV": -4.09, "lower_mark_eV": -4.4, "upper_mark_eV": -2.7}, "Hf 5d": {"electrons_per_atom": 1.4, "centre_eV": -2.53, "lower_mark_eV": -3.7, "upper_mark_eV": -1.3}, "H 1s": {"electrons_per_atom": 0.3, "centre_eV": -5.61, "lower_mark_eV": -5.7, "upper_mark_eV": -5.0}, "F 2p": {"electrons_per_atom": 5.6, "centre_eV": -1.41, "lower_mark_eV": -3.4, "upper_mark_eV": -0.3}}, "shares_within_0.3_eV_of_the_valence_band_top_percent": {"F 2p": 98, "the rest": 2}, "shares_within_0.3_eV_of_the_conduction_band_bottom_percent": {"Hf 5d": 78, "F 2p": 13, "the rest": 9}, "shares_of_the_highest_filled_state_percent": {"F 2p": 98, "the rest": 2}, "shares_of_the_lowest_empty_state_percent": {"Hf 5d": 4, "H 1s": 2, "F 2p": 1, "the rest": 93}}, "structure": {"cell": {"a": 11.512, "b": 6.859, "c": 13.229, "beta": 110.25}, "sites": [["Cs", "2e", 0.0243, 0.25, 0.4278], ["Cs", "2e", 0.4685, 0.25, 0.0848], ["Cs", "2e", 0.6377, 0.25, 0.4234], ["Cs", "2e", 0.8549, 0.25, 0.0755], ["Na", "2e", 0.2356, 0.25, 0.2489], ["Hf", "2e", 0.2702, 0.25, 0.7522], ["Hf", "2e", 0.5826, 0.25, 0.7443], ["Hf", "2e", 0.905, 0.25, 0.7541], ["H", "2e", 0.1196, 0.25, 1.0008], ["H", "2e", 0.3672, 0.25, 0.4976], ["F", "2e", 0.0062, 0.25, 0.9192], ["F", "2e", 0.0947, 0.25, 0.7721], ["F", "2e", 0.196, 0.25, 0.0645], ["F", "2e", 0.2879, 0.25, 0.4373], ["F", "2e", 0.4807, 0.25, 0.5805], ["F", "2e", 0.5871, 0.25, 0.8968], ["F", "2e", 0.7167, 0.25, 0.6559], ["F", "2e", 0.7792, 0.25, 0.8413], ["F", "2e", 0.9041, 0.25, 0.6025], ["F", "4f", 0.0848, 0.0401, 0.2401], ["F", "4f", 0.1808, 0.0516, 0.6391], ["F", "4f", 0.3038, 0.0531, 0.8722], ["F", "4f", 0.3769, 0.0327, 0.2602], ["F", "4f", 0.4161, 0.08, 0.7347]], "relaxed_in": "r²SCAN", "starting_structure": "a calculated one from the Materials Project"}, "ground_state": {"method": "r²SCAN", "program": "our DFT code", "energy_above_hull_meV_per_atom": 0, "magnetic_order": "none"}, "notes_on_the_results": {"notes": ["The highest energy at which Cs 5p holds most of the states is −3.80 eV, and the next band begins 0.10 eV above that."]}, "run_times": {"this_property": ["Our DFT code, r²SCAN single point with density of states (58 atoms, 36 k-points, 200-point k-mesh for the density of states): 6.7 min on 16 vCPUs (Intel Xeon)."]}}